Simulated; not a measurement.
{"formula": "C12H20Si2", "space_group": "C222_1", "property": "relaxed structure and formation energy", "method": {"name": "r²SCAN+rVV10", "program": "dft", "known_error": "On molecular and organic crystals with hydrogen in our tests, none with a Hubbard U, it put 14 formation energies 0.1 eV per atom below their measured enthalpies, and made volumes 5% too small, on average. Its competing phases and elements may have used any of our builds. Put on one zero, their energies agreed within 0.13 meV per atom in nine of ten, but about one magnetic run in fifty ended in another state."}, "notes": ["The hull is built from a list of measured and predicted phases of these elements, in the same method. Most of those were relaxed by a learned potential and then loosely by DFT, which in a few left the potential's cell as it was.", "The formation energy leaves out zero-point energy, which matters with so much hydrogen.", "The cohesive energy is relative to free atoms, and not to free molecules.", "An organic compound can lie far above the hull and still keep, since its bonds change only over high barriers.", "The groups are judged by their atoms' distances, and leave out bonds to metals.", "A label such as C1 counts that element's sites, in the structure's order.", "The formation energy is relative to diamond Si, graphite and H₂ molecules.", "Our list of phases has no other structure of this formula, so none was compared.", "In a crystal of molecules, the gap in r²SCAN+rVV10 was typically 35 to 45% narrower than by G₀W₀ in our tests."], "values": {"formation_energy_eV_per_atom": -0.025, "energy_above_hull_meV_per_atom": 202, "cohesive_energy_eV_per_atom": 4.4, "band_gap_eV": 5.13, "gap_is_direct": true, "least_direct_gap_eV": 5.13, "density_g_per_cm3": 1.15, "volume_Å3_per_atom": 9.38, "magnetic_order": "none", "covalent_groups_of_non_metals_per_formula_unit": {"C12H20Si2": 1}, "dimensions_of_bonding": 0, "is_polar": false, "nearest_neighbours_Å": {"C–H": 1.09, "C–C": 1.21, "Si–C": 1.87}, "neighbours": {"Si": "3 C (1 at 1.87, 1 at 1.88 and 1 at 1.92 Å) and 1 Si at 2.35 Å [SiC₃, with angles of 108, 109 and 110°]", "C1": "2 H at 1.10 Å (106° apart) and 2 C at 1.45 and 1.55 Å (C–C–C 112°)", "C2 and C4": "3 H at 1.09 Å and 1 Si at 1.87 to 1.88 Å", "C3 and C5": "2 C (1 at 1.21 and 1 at 1.44 to 1.45 Å) (171 to 175° apart)", "C6": "2 H at 1.09 and 1.10 Å (108° apart), 1 C at 1.44 Å and 1 Si at 1.92 Å (C–C–Si 110°)", "H1, H2, H3, H4, H5, H6, H7, H8, H9 and H10": "1 C at 1.09 to 1.10 Å"}, "lowest_mixture_of_other_formulas": [{"formula": "CH4", "space_group": "I-43m", "share_of_atoms": 0.735, "formation_energy_eV_per_atom": -0.258, "structure_is_from": "the Materials Project"}, {"formula": "C", "share_of_atoms": 0.147}, {"formula": "SiC", "space_group": "P6_3mc", "share_of_atoms": 0.118, "formation_energy_eV_per_atom": -0.324, "structure_is_from": "the Materials Project"}], "energy_above_that_mixture_meV_per_atom": 202}, "structure": {"cell": {"a": 9.882, "b": 10.359, "c": 12.468}, "sites": [["Si", "8c", 0.028, 0.2048, 0.1582], ["C", "8c", 0.0299, 0.2671, 0.8075], ["C", "8c", 0.0787, 0.3723, 0.1166], ["C", "8c", 0.0994, 0.1472, 0.832], ["C", "8c", 0.1189, 0.1482, 0.4241], ["C", "8c", 0.1419, 0.0394, 0.848], ["C", "8c", 0.1796, 0.0933, 0.1337], ["H", "8c", -0.0073, 0.438, 0.1257], ["H", "8c", 0.0526, 0.2802, 0.6347], ["H", "8c", 0.0961, 0.3511, 0.8169], ["H", "8c", 0.0893, 0.1306, 0.5072], ["H", "8c", 0.1114, 0.3759, 0.0328], ["H", "8c", 0.1605, 0.0582, 0.3926], ["H", "8c", 0.1619, 0.4081, 0.1663], ["H", "8c", 0.1986, 0.2214, 0.4226], ["H", "8c", 0.2143, 0.1082, 0.0511], ["H", "8c", 0.2618, 0.1227, 0.1874]], "relaxed_in": "r²SCAN+rVV10", "before_relaxation": {"source": "a measured one from the Crystallography Open Database", "space_group": "C222_1", "cell": {"a": 10.172, "b": 10.502, "c": 12.964}, "sites": [["Si", "8c", 0.0272, 0.2058, 0.1617], ["C", "8c", 0.0263, 0.262, 0.8054], ["C", "8c", 0.0802, 0.3697, 0.1222], ["C", "8c", 0.0931, 0.1424, 0.8311], ["C", "8c", 0.1161, 0.1531, 0.4179], ["C", "8c", 0.1347, 0.0377, 0.8471], ["C", "8c", 0.1712, 0.0949, 0.1349], ["H", "8c", 0.02, 0.4219, 0.1301], ["H", "8c", 0.0504, 0.2703, 0.6449], ["H", "8c", 0.0833, 0.3335, 0.8134], ["H", "8c", 0.092, 0.1452, 0.4881], ["H", "8c", 0.1092, 0.3747, 0.0494], ["H", "8c", 0.1412, 0.0719, 0.3961], ["H", "8c", 0.1625, 0.396, 0.1687], ["H", "8c", 0.1849, 0.2112, 0.4159], ["H", "8c", 0.1963, 0.1046, 0.0696], ["H", "8c", 0.2442, 0.118, 0.18]]}}, "measured": ["Measured at 200 K: a = 10.172 Å, b = 10.502 Å and c = 12.964 Å (Haberhauer et al., Journal of the Chemical Society, Perkin Transactions 2, 1999; COD 7213113). The relaxed volume is 7.8% smaller. In the measured cell, the relaxed fractional coordinates put every atom but H within 0.10 Å of its measured place, and every H within 0.33 Å. A measured place of H is often rough, above all where it was found with X-rays, which hardly see H and put it too near the atom that it is bonded to."], "notes_on_the_results": {"notes": ["DFT reaches this structure both by itself and after a learned potential has taken the relaxation's first steps. No distortion of lower symmetry was looked for, except any that an order of spins or orbitals brings, so the crystal may be unstable against one.", "Its volume ends 8% smaller than in the measured structure from which it began. The calculation leaves out thermal and zero-point expansion.", "The strongest bonds, judged by their lengths, form separate Si₂C₁₂H₂₀ groups, and the shortest contact between those is H–H at 2.16 Å. Between atoms other than H it is C–C at 3.61 Å.", "No moments survive from a start with parallel spins.", "The band gap is direct, at Γ. The valence bands are as high at a point near k = (0, 0, 0.25), to within 0.01 eV. Here k is in the reciprocal axes of the conventional cell."]}, "run_times": {"relaxation_and_ground_state": ["The learned potential PET-MAD, first guess at the structure, which DFT may not use (68 atoms): 25 s on 4 vCPUs (Intel Xeon).", "r²SCAN+rVV10 single point, 2 runs (68 atoms, 16 k-points, spin-polarised): 15 to 19 s each on 16 vCPUs (AMD EPYC).", "r²SCAN+rVV10 relaxation, 4 runs (68 atoms): from 15 s (8 k-points, 6 steps) to 26 s (16 k-points, 9 steps) on 16 vCPUs (AMD EPYC), summing to 77 s.", "r²SCAN+rVV10 single point with band energies, 2 runs (68 atoms, 16 k-points): 9 s (bands at 12 k-points) and 30 s (bands at 41 k-points) on 16 vCPUs (AMD EPYC).", "Together these used 42 vCPU-minutes."]}}